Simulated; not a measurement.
{"subject": "Diffusion of one Ir adatom on Au(111) under 1.5% of biaxial tension", "series": ["Adatoms on Au(111) under 1.5% of biaxial tension, in which the adatom changes", "Ir adatoms on Au(111), under strain, in which the biaxial strain changes"], "substrate": "The cell has Au₆₄ and one adatom, in 11.77 × 11.77 Å at 60°, and is 22.6 Å high. It was cut from the fcc crystal (a = 4.101 Å in r²SCAN+rVV10), with close-packed rows along x, and its lowest 32 atoms are held. The clean slab was relaxed in each semilocal method, also from one random shake, which found nothing lower by over 0.02 eV. No other reconstruction was tried, whatever the real face does.", "method": {"r²SCAN+rVV10": "Plane-wave PAW in the DFT code, with a cutoff of 570 eV (the middle of a smooth one), 3 × 3 k-points centred on Γ, Gaussian smearing of 0.15 eV extrapolated to zero, and a dipole correction. Spin is collinear, with a free moment. Each site and saddle is converged to 0.03 eV/Å on DFT's own forces, and each saddle's DFT curvature along its path is negative or nearly zero, unless a doubt says otherwise. Forces had an SCF tolerance of 1e-6 eV an atom, which is looser than the default. Each energy had the default, and the program's search for lower electronic states.", "PBEsol": "Converged in the same way at its own lattice constant (-0.4%), with a cutoff of 420 eV. Its points began at r²SCAN+rVV10's, and it had no search of its own for other sites or paths.", "RPBE": "Converged in the same way at its own lattice constant (+2.4%), with a cutoff of 420 eV. Its points began at r²SCAN+rVV10's, and it had no search of its own for other sites or paths.", "search": "The learned potential PET-MAD-S v1.6.0 and then PET-OMat-S v1.0.0, corrected to this case's 21 r²SCAN+rVV10 points, proposed the structures. From 6 unlike places it found 2 sites and traced 2 paths between sites, and 4 exchanges with one surface atom, of which DFT followed the lowest if it came within about 0.6 eV of the hops. Every energy here is DFT's, but which sites a saddle joins, and the stability of each point in other directions, rest on that corrected potential.", "left_out": "The energies have no zero-point or thermal part, and no spin–orbit coupling. The cell is neutral, and the surface has no defects but those named."}, "known_errors": ["No measurement on a strained, capped, alloyed or partly covered metal was compared. Against 87 measured barriers on flat faces, mostly of metals, r²SCAN+rVV10's median error is 26% (0.08 eV), more often too high than too low, which misses our mark of 20%. Between cases that share an adatom or a substrate and differ by over 0.1 eV, it has the right order in 169 of 186 pairs, with a mean error of 47% of the mean difference. The measurements have errors too, and those of different laboratories sometimes differ severalfold. On the 67 that all three have, the median errors are 25% in r²SCAN+rVV10, 26% in PBEsol and 19% in RPBE.", "Against 26 measured adsorption energies of metal atoms, nearly all on metals, r²SCAN+rVV10's median error is 26% (0.53 eV; always guessing the measured median gives 15%), and it binds too strongly in 21. That misses our mark of 10%.", "A harder search from other starts, begun on another potential, was made for 24 random cases of this sort. It changed none of 31 barriers by over 0.03 eV, and 2 more had a value in only one of the searches. Rearranged structures are only met by chance, and it met one over 0.1 eV below the usual search's lowest in 1 of those cases. In one its lowest site was 1.6 eV (20%) higher.", "In 15 random cases on flat metals, two more layers with a finer k-mesh and more vacuum changed barriers by a mean of 0.01 eV (2% of their mean size) and at most 0.03 eV, and adsorption energies by a mean of 0.04 eV (1% or less of their mean size) and at most 0.14 eV. In 1 case the larger cell gave no barrier. In one more the two cells' lowest sites were unlike structures, 2.8 eV apart.", "In 11 random cases on flat metals, a wider cell changed barriers by a mean of 0.01 eV (3% of their mean size) and at most 0.07 eV, and adsorption energies by a mean of 0.04 eV (1% of their mean size) and at most 0.11 eV. In one more the two cells' lowest sites were unlike structures, 1.1 eV apart."], "meanings": "An adsorption energy is from the clean slab and the free atom, and is negative where the atom binds. A barrier for hopping is the highest saddle on the lowest route that was found from the adatom's lowest site to a copy of it, less that site's energy. A structure counts as rearranged, and not as a site, if an atom of the slab has left its place, or if the adatom lies over 2 Å below where it would touch the slab from above (by covalent radii). In an exchange the adatom takes a surface atom's place, and that atom becomes the adatom. Its barrier also counts from the lowest site.", "energies_eV": {"barrier for hopping, in the easiest direction": {"r²SCAN+rVV10": 0.12, "PBEsol": 0.166, "RPBE": 0.13}, "barrier for exchange with a surface atom": {"r²SCAN+rVV10": 0.579, "PBEsol": 0.73, "RPBE": 0.387}, "adsorption energy": {"r²SCAN+rVV10": -3.802, "PBEsol": -4.486, "RPBE": -3.188}, "energy after an exchange, from the adatom's lowest site": {"r²SCAN+rVV10": -1.436}}, "agreement_between_methods": ["The barrier for hopping spans 0.046 eV among these 3 methods, or 33% of their mean size.", "The adsorption energy spans 1.298 eV among these 3 methods, or 34% of their mean size.", "Of the easiest hop and exchange, the easiest hop is lower in r²SCAN+rVV10, PBEsol and RPBE.", "They agree on the sign of each energy that more than one of them gives."], "rates_per_second": {"about": "At 25, 100, 250 and 400 °C, for crossing one copy of that saddle from the site that its barrier counts from, by transition-state theory with no tunnelling or recrossing. Every method takes r²SCAN+rVV10's prefactors, which treat the adatom alone, on a held slab, as a quantum harmonic oscillator. The prefactors haven't been checked against measurements, and an error of 0.1 eV in a barrier changes a rate 49-fold at 25 °C and 5.6-fold at 400 °C.", "hopping, in the easiest direction": {"prefactor": "2.6e12, 2.6e12, 2.6e12, 2.6e12 (from vibrations of 2.9, 3.0 and 3.7 THz at the site, and 3.5 and 3.6 THz across the saddle)", "note": "The barrier is under 3 kT from 250 °C in r²SCAN+rVV10 and RPBE, and from 400 °C in PBEsol. The motion is then no longer by separate hops, and the rate is only a scale.", "r²SCAN+rVV10": "2.4e10, 6.1e10, 1.8e11, 3.2e11", "PBEsol": "4.0e9, 1.5e10, 6.4e10, 1.5e11", "RPBE": "1.6e10, 4.5e10, 1.4e11, 2.7e11", "fastest_over_slowest": "6, 4.2, 2.8, 2.2"}, "exchange with a surface atom": {"prefactor": "2.6e12, 2.6e12, 2.6e12, 2.6e12 (assumed to be that for hopping in the easiest direction, so these rates may be tenfold off or more)", "r²SCAN+rVV10": "4.2e2, 3.9e4, 6.8e6, 1.2e8", "PBEsol": "1.2e0, 3.5e2, 2.4e5, 8.7e6", "RPBE": "7.4e5, 1.5e7, 4.8e8, 3.2e9", "fastest_over_slowest": "6.3e5, 4.3e4, 2.0e3, 3.7e2"}}, "routes_in_r²SCAN+rVV10": {"barrier for hopping, in the easiest direction": "Routes of this height span the whole plane. On the corrected potential one of them has 2 moves, of 1.7 and 1.7 Å, and advances by (3.0, 0.0) Å.", "barrier for exchange with a surface atom": "On the corrected potential the Au atom that is pushed out ends 2.7 Å from where the adatom was."}, "sites_and_saddles_in_r²SCAN+rVV10": {"lowest site": {"place": "an fcc hollow (above no atom of the second layer)", "nearest_neighbours_A": "2 Au at 2.55, 1 Au at 2.56", "height_over_the_clean_slab's_outermost_atom_A": 1.69, "most_displaced_atom_of_the_slab": "Au, by 0.27 Å", "adatom's_Bader_charge_e": 0.03, "adatom's_Hirshfeld_moment_muB": 1.43, "cell's_moment_muB": 1.47, "change_in_the_work_function_eV": -0.16, "atoms_around_the_adatom_A": "Ir 0.00 0.00 0.00; Au 0.02 1.96 -1.63; Au -1.69 -1.00 -1.63; Au 1.70 -0.98 -1.64; Au -2.93 1.69 -1.68; Au 2.96 1.70 -1.69; Au 0.01 -3.42 -1.69"}, "saddle of the hop": {"energy_over_the_lowest_site_eV": 0.12, "place": "0.4 Å from a bridge", "nearest_neighbours_A": "2 Au at 2.52, 1 Au at 2.66", "height_over_the_clean_slab's_outermost_atom_A": 1.66, "most_displaced_atom_of_the_slab": "Au, by 0.37 Å", "adatom's_Bader_charge_e": 0.04, "adatom's_Hirshfeld_moment_muB": 1.49, "cell's_moment_muB": 1.53, "change_in_the_work_function_eV": -0.13, "adatom's_rough_share_of_the_motion_along_the_path": 0.54, "atoms_around_the_adatom_A": "Ir 0.00 0.00 0.00; Au -1.83 0.43 -1.68; Au 1.84 0.41 -1.68; Au 0.01 -2.20 -1.49; Au 0.01 2.74 -1.54; Au 0.00 -0.47 -3.92; Au -3.00 -2.24 -1.66; Au 3.01 -2.25 -1.66"}, "saddle of the exchange": {"energy_over_the_lowest_site_eV": 0.579, "nearest_neighbours_A": "1 Au at 2.49, 1 Au at 2.54, 1 Au at 2.55, 1 Au at 2.93", "height_over_the_clean_slab's_outermost_atom_A": 1.4, "most_displaced_atom_of_the_slab": "Au, by 1.71 Å, with its neighbours 1 Ir at 2.49, 1 Au at 2.60, 1 Au at 2.65, 1 Au at 2.87 Å", "adatom's_Bader_charge_e": 0.09, "adatom's_Hirshfeld_moment_muB": 1.37, "cell's_moment_muB": 1.38, "change_in_the_work_function_eV": 0.06, "adatom's_rough_share_of_the_motion_along_the_path": 0.27, "atoms_around_the_adatom_A": "Ir 0.00 0.00 0.00; Au -2.07 -1.37 -0.16; Au 0.33 2.08 -1.43; Au 1.98 -0.78 -1.41; Au -2.35 1.29 -1.20; Au 0.15 -2.97 -1.26; Au -1.11 0.95 -3.70; Au 0.30 -1.51 -3.68; Au 3.33 1.86 -1.44"}, "end of the exchange": {"energy_over_the_lowest_site_eV": -1.436, "nearest_neighbours_A": "1 Au at 2.57, 1 Au at 2.70, 2 Au at 2.76, 2 Au at 2.81, 1 Au at 2.86, 1 Au at 2.87", "height_over_the_clean_slab's_outermost_atom_A": -0.19, "most_displaced_atom_of_the_slab": "Au, by 2.35 Å, with its neighbours 1 Ir at 2.57, 2 Au at 2.73 Å", "place": "in the place of the atom that it pushed out", "adatom's_Bader_charge_e": 0.03, "adatom's_Hirshfeld_moment_muB": 0.0, "change_in_the_work_function_eV": -0.14, "atoms_around_the_adatom_A": "Ir 0.00 0.00 0.00; Au -1.30 0.74 2.09; Au 1.39 -0.81 -2.16; Au -0.11 1.75 -2.13; Au -1.58 -0.78 -2.13; Au 2.80 0.05 0.22; Au 1.36 -2.45 0.22; Au -1.53 -2.41 0.22; Au 1.33 2.53 0.22; Au -1.59 2.70 0.21; Au -3.14 0.03 0.21; Au -0.10 -3.35 -2.12; Au 2.85 1.76 -2.13; Au -3.06 1.77 -2.11"}, "other site 1": {"energy_over_the_lowest_site_eV": 0.069, "place": "an hcp hollow (above an atom of the second layer)", "nearest_neighbours_A": "3 Au at 2.55", "height_over_the_clean_slab's_outermost_atom_A": 1.68, "most_displaced_atom_of_the_slab": "Au, by 0.28 Å", "adatom's_Bader_charge_e": 0.05, "adatom's_Hirshfeld_moment_muB": 1.56, "cell's_moment_muB": 1.65, "change_in_the_work_function_eV": -0.14, "atoms_around_the_adatom_A": "Ir 0.00 0.00 0.00; Au 1.71 0.99 -1.61; Au 0.00 -1.98 -1.62; Au -1.71 0.99 -1.61; Au 2.97 -1.71 -1.66; Au -2.97 -1.71 -1.66; Au 0.00 3.43 -1.66; Au 0.00 0.00 -3.91"}}, "clean_surface": {"work_function_eV": {"r²SCAN+rVV10": 5.15, "PBEsol": 5.2, "RPBE": 4.91}, "top_layer's_d_band_centre_from_the_Fermi_level_eV": {"r²SCAN+rVV10": {"Au": -3.66}}}, "free_atom": {"moment_muB": {"r²SCAN+rVV10": 3.0, "PBEsol": 3.0, "RPBE": 3.0}}, "notes_on_the_results": {"doubts": ["The methods give the adatom unlike spins at its lowest site, with 1.4 μB in r²SCAN+rVV10, 0.2 μB in PBEsol and 0.6 μB in RPBE."]}, "run_times": ["r²SCAN+rVV10 relaxation of a bulk metal in the DFT code (1 atoms): 8 s on 8 vCPUs (AMD EPYC).", "r²SCAN+rVV10 relaxation of a clean slab (64 atoms): 347 s on 16 vCPUs (AMD EPYC).", "search for sites and paths on the learned potential PET-MAD-S v1.6.0 (65 atoms): 197 s on 8 vCPUs (AMD EPYC).", "r²SCAN+rVV10 single points that steer the search in the DFT code, 5 runs (65 atoms): 16 to 38 s each on one H100.", "search for sites and paths on the learned potential PET-OMat-S v1.0.0, corrected to the DFT points so far, 5 runs (65 atoms): 100 to 180 s each on 8 vCPUs (AMD EPYC, Intel Xeon).", "r²SCAN+rVV10 points that settle a minimum, and its search for lower states, in the DFT code, 3 runs (65 atoms): 39 to 69 s each on one H100.", "r²SCAN+rVV10 points that settle a saddle, and its search for lower states, in the DFT code, 3 runs (65 atoms): 49 to 60 s each on one H100.", "r²SCAN+rVV10 single point of a clean slab, with the search for lower states, in the DFT code (64 atoms): 36 s on one H100.", "r²SCAN+rVV10 states of a free atom in the DFT code (1 atoms): 242 s on 8 vCPUs (AMD EPYC).", "r²SCAN+rVV10 single points for the adatom's vibrations in the DFT code, 2 runs (65 atoms): 55 to 59 s each on one H100.", "PBEsol relaxation of a bulk metal in the DFT code (1 atoms): 7 s on 8 vCPUs (AMD EPYC).", "PBEsol relaxation of a clean slab, 2 runs (64 atoms): 46 to 258 s each on 16 vCPUs (AMD EPYC, Intel Xeon).", "PBEsol single point of a clean slab, with the search for lower states, in the DFT code (64 atoms): 450 s on 16 vCPUs (Intel Xeon).", "PBEsol states of a free atom in the DFT code (1 atoms): 30 s on 8 vCPUs (AMD EPYC).", "PBEsol points that settle a minimum, and its search for lower states, in the DFT code, 2 runs (65 atoms): 26 to 45 s each on one H100.", "PBEsol points that settle a saddle, and its search for lower states, in the DFT code, 2 runs (65 atoms): 30 to 31 s each on one H100.", "RPBE relaxation of a bulk metal in the DFT code (1 atoms): 7 s on 8 vCPUs (AMD EPYC).", "RPBE relaxation of a clean slab, 2 runs (64 atoms): 29 to 276 s each on 16 vCPUs (AMD EPYC).", "RPBE single point of a clean slab, with the search for lower states, in the DFT code (64 atoms): 349 s on 16 vCPUs (AMD EPYC).", "RPBE states of a free atom in the DFT code (1 atoms): 49 s on 8 vCPUs (AMD EPYC).", "RPBE points that settle a minimum, and its search for lower states, in the DFT code, 2 runs (65 atoms): 32 to 40 s each on one H100.", "RPBE points that settle a saddle, and its search for lower states, in the DFT code, 2 runs (65 atoms): 42 to 44 s each on one H100."]}